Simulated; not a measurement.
{"formula": "LiBr", "space_group": "Fm-3m", "property": "the optical frequencies, with the atoms that move in each", "method": {"name": "lattice dynamics at Γ, starting from the crystal as relaxed in vdW-DF2", "program": "VASP 6.6.1", "run_in": "vdW-DF2", "as_run": ["VASP calculated the vibrations at Γ from displacements in vdW-DF2, for the relaxed crystal."], "in_general": "The harmonic frequencies at the zone centre of the primitive cell are calculated in the ground state's own method and magnetic order, for a metal or an insulator. They leave out the longitudinal shift, anharmonicity and the rest of the zone, so they can't show that a crystal is stable. Against 15 or more crystals' measurements, r²SCAN's and HSE06's highest frequency was typically 2 or 3% off, more if soft. Our DFT code gives the force constants, or VASP the forces on displaced atoms, from which our own scripts take them. The scripts impose the crystal's symmetry and the acoustic sum rule, and find the modes."}, "notes": ["VASP calculated the vibrations at Γ from displacements in vdW-DF2, for the relaxed crystal."], "values": {"lowest_optical_vibration_at_Γ_in_cm⁻¹": 109, "highest_vibration_at_Γ_without_the_longitudinal_shift_in_cm⁻¹": 109}, "structure": {"cell": {"a": 5.601}, "sites": [["Li", "4a", 0, 0, 0], ["Br", "4b", 0.5, 0.5, 0.5]], "relaxed_in": "vdW-DF2", "starting_structure": "a measured one from the Crystallography Open Database"}, "notes_on_the_results": {"notes": ["Optical vibrations at Γ in cm⁻¹: 109 (×3). Its kinetic energy is 92% Li. In a polar crystal these are the transverse frequencies.", "Each element's frequency in cm⁻¹, if one of its atoms moved in every primitive cell, all in step, with the other atoms held, as a root mean square over sites and directions: Li 105 and Br 31. That leaves out the forces between an atom and its own copies, the nearest 4.0 Å away, so an atom that moved alone could be far faster. The root mean square of all the frequencies at Γ, with the three acoustic ones as zero, is 77 cm⁻¹."]}, "run_times": {"this_calculation": ["VASP, vdW-DF2 forces in one displaced cell for Γ phonons, 2 runs (2 atoms, 6×6×6 k-mesh): 13 to 15 s each on 16 vCPUs (AMD EPYC)."]}}